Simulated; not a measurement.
{"formula": "GeSi2As3", "space_group": "C2/m", "property": "spin–orbit splittings at the band edges", "method": {"name": "r²SCAN with spin–orbit coupling", "program": "dft", "known_error": "In our tests on 11 semiconductors with no atom heavier than tellurium, r²SCAN's split-off energies were typically 5% under the measured ones (in Carrier and Wei, arXiv:cond-mat/0403409), while its gaps are usually too narrow, and its spin splittings have had only one test against measurement (Sakano et al., arXiv:1205.3005)."}, "notes": ["The bands, and so the gap, were made self-consistent with spin–orbit coupling, with no atom moved.", "The crystal has an inversion, which with time reversal keeps every level twofold, so no band's spins are split.", "Coordinates of k are in the reciprocal axes of the conventional cell."], "caution": "The crystal's structure or ground state is in some doubt; see the notes after the results.", "structure": {"cell": {"a": 16.259, "b": 3.701, "c": 9.627, "beta": 106.33}, "sites": [["Ge", "4i", 0.2391, 0, 0.296], ["Si", "4i", 0.1294, 0, 0.4166], ["Si", "4i", 0.4334, 0, 0.9124], ["As", "4i", 0.1498, 0, 0.0443], ["As", "4i", 0.1599, 0, 0.6723], ["As", "4i", 0.4617, 0, 0.6795]], "relaxed_in": "r²SCAN+rVV10", "starting_structure": "a calculated one from the Open Quantum Materials Database"}, "values": {"r²SCAN_gap_without_the_coupling_eV": 1.07, "r²SCAN_gap_with_the_coupling_eV": 1.07, "valence_top_at": "near k = (1, 0.04, −0.25)", "conduction_bottom_at": "near k = (0.19, 0.37, −0.52)", "valence_spin_splitting_meV": 0, "valence_spin_splitting_coefficient_α_eV_Å": 0, "conduction_spin_splitting_meV": 0, "conduction_spin_splitting_coefficient_α_eV_Å": 0}, "ground_state": {"method": "r²SCAN+rVV10", "program": "dft", "energy_above_hull_meV_per_atom": 8, "magnetic_order": "none"}, "notes_on_the_results": {"notes": ["Without the coupling, neither edge is a threefold level that lies clear of the other bands, so no split-off energy is given.", "The remaining notes are on the crystal's structure and ground state.", "The crystal lies 8 meV per atom above another structure of this formula, one from OQMD in space group C2/m too but with its atoms arranged differently.", "At its size, the gap in r²SCAN+rVV10 is typically 20 to 40% too narrow, by our tests, and can be under half the real one."]}, "run_times": {"this_property": ["r²SCAN single point, 2 runs (12 atoms): 8 s (36 k-points) and 13 s (144 k-points) on 4 vCPUs (AMD EPYC).", "r²SCAN single point with band energies, 2 runs (12 atoms, 36 k-points): 9 s (bands at 60 k-points) and 10 s (bands at 90 k-points) on 16 vCPUs (AMD EPYC).", "r²SCAN single point with band energies, 2 runs (12 atoms, 36 k-points): 10 s (bands at 15 k-points) and 19 s (bands at 56 k-points) on 4 vCPUs (AMD EPYC).", "r²SCAN+SOC single point with band energies (12 atoms, 36 k-points, with a search for the band edges over many further k-points): 13 s on 16 vCPUs (AMD EPYC).", "Together these used 12 vCPU-minutes."]}}